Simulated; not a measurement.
{"formula": "RbLiSnSb2", "space_group": "I-4m2", "property": "Mössbauer parameters", "of": {"nucleus": "119Sn"}, "method": {"name": "r²SCAN+rVV10", "program": "dft", "known_error": "In our tests its isomer shifts missed 27 measured ones by 0.12 mm/s on average, and its splittings were typically a quarter off, and too large for tin(II)."}, "notes": ["The parameters are for atoms at rest. Velocities are for the γ ray of 23.87 keV. The splitting has the sign of eQVzz, for the excited level's tabulated quadrupole moment Q of −132 mb (Stone, IAEA, INDC(NDS)-0833, 2021).", "The isomer shift is against CaSnO₃ or SnO₂, from the density at the nucleus by a straight line that is fitted to the measured shifts of 27 sites. How well it ranks similar crystals hasn't been tested.", "Spin–orbit coupling is left out, which can move the gradients at and beside Sn and Sb. In our tests it moved some heavy elements' by next to nothing, and Bi's in Bi₂Se₃ by over half."], "caution": "The crystal's structure or ground state is in some doubt; see the notes after the results.", "structure": {"cell": {"a": 4.522, "c": 15.362}, "sites": [["Rb", "2a", 0, 0, 0], ["Li", "2c", 0, 0.5, 0.25], ["Sn", "2d", 0, 0.5, 0.75], ["Sb", "4e", 0, 0, 0.3661]], "relaxed_in": "r²SCAN+rVV10", "starting_structure": "a calculated one from the Alexandria database"}, "values": {"sites": {"Sn": {"isomer_shift_mm_per_s": 1.91, "quadrupole_splitting_mm_per_s": -0.09, "Vzz_1e21_V_per_m2": 1.07, "asymmetry": 0, "Vzz_axis": "along c"}}}, "ground_state": {"method": "r²SCAN+rVV10", "program": "dft", "energy_above_hull_meV_per_atom": 0, "magnetic_order": "none"}, "notes_on_the_results": {"notes": ["By Löwdin's projections, Sn's valence shell holds 1.39 s and 2.57 p electrons, of which the p orbital along the axis of Vzz holds 0.81 electrons, and the two across it 0.88 each on average. These counts move charge from anions to cations, so they compare only between sites with like neighbours, and to about 0.03 electron. In our tests an imbalance of under 0.2 electron followed the gradient poorly. In a few test crystals an s electron was worth about +3.6 mm/s of shift, and a p electron −0.4.", "The remaining notes are on the crystal's structure and ground state.", "The crystal's relaxation moved far from the starting structure.", "The ground state's bands, in r²SCAN+rVV10, touch or overlap only slightly, and that functional can close a real gap."]}, "run_times": {"this_property": ["r²SCAN+rVV10 single point with electric field gradients (5 atoms, 2,700 k-points): 8 s on 16 vCPUs (AMD EPYC).", "r²SCAN+rVV10 single point with electric field gradients (5 atoms, 1,200 k-points): 35 s on 4 vCPUs (Intel Xeon).", "r²SCAN+rVV10 single point (5 atoms, 576 k-points): 32 s on 4 vCPUs (Intel Xeon).", "Together these used 6.6 vCPU-minutes."]}}